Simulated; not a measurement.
{"formula": "Ba2Cu3O4Br2", "space_group": "I4/mmm", "property": "magnetic ground state among collinear orders", "method": {"name": "r²SCAN", "program": "dft", "known_error": "On oxides and halides that come out as metals without a U in our tests, it told rightly whether a magnet has a net moment or is an antiferromagnet in 25 of 44, and gave moments to 32 of 38 that have no magnetic order. Its competing phases and elements may have used one too. Put on one zero, their energies agreed within 0.13 meV per atom in nine of ten, but about one magnetic run in fifty ended in another state."}, "notes": ["The moments are spins alone, and a site's is that within a sphere whose radius is about 0.4 of its atom's shortest bond.", "A label such as Cu1 counts that element's sites, in the structure's order.", "The polarisation is averaged over about 0.1 eV.", "Without a U, r²SCAN can turn an insulating oxide or halide with moments into a metal.", "r²SCAN can give a metal moments that are too large, or that the real one lacks, and can choose the wrong order."], "caution": "Some of these results are doubtful; see the notes after them.", "values": {"magnetic_order": "ferrimagnetic", "kind_of_order_is_decided_in_this_method": false, "net_moment_μB_per_formula_unit": 0.95, "magnetisation_T": 0.049, "site_moments_μB": {"Cu1": 0.62, "Cu2": [0.49, -0.49], "O": 0.08}, "spin_polarisation_at_fermi_level_percent": 50, "list_of_orders": [{"order": "the ground state's order (spins opposed in half of the Cu1–Cu2 pairs at 2.76 Å, all of the Cu2–Cu2 pairs at 3.90 Å, none of the Cu1–Cu1 pairs at 5.52 Å and all of the Cu2–Cu2 pairs at 7.50 Å)", "energy_meV_per_magnetic_atom": -42}, {"order": "spins opposed in half of the Cu1–Cu2 pairs at 2.76 Å, all of the Cu2–Cu2 pairs at 3.90 Å, none of the Cu1–Cu1 pairs at 5.52 Å and none of the Cu2–Cu2 pairs at 7.50 Å", "energy_meV_per_magnetic_atom": -42}, {"order": "spins opposed in all of the Cu1–Cu1 pairs at 5.52 Å (0.6 μB on only 1/3 of the Cu)", "energy_meV_per_magnetic_atom": -0.1}, {"order": "parallel spins (0.5 μB on only 1/3 of the Cu)", "energy_meV_per_magnetic_atom": 0}]}, "structure": {"cell": {"a": 5.519, "c": 14.942}, "sites": [["Ba", "4e", 0, 0, 0.3701], ["Cu", "2a", 0, 0, 0], ["Cu", "4c", 0, 0.5, 0], ["O", "8h", 0.2469, 0.2469, 0], ["Br", "4d", 0, 0.5, 0.25]], "relaxed_in": "r²SCAN", "starting_structure": "a measured one from the Crystallography Open Database"}, "ground_state": {"method": "r²SCAN", "program": "dft", "energy_above_hull_meV_per_atom": 1}, "notes_on_the_results": {"notes": ["By their coarse meshes of k-points, the list's energies can be several meV off.", "The magnetic order is undecided, since the lowest states are too close to rank with confidence. One of them has opposed spins and no net moment, and the values are for another. Spins are opposed in half of the Cu1–Cu2 pairs at 2.76 Å and in all of the Cu2–Cu2 pairs at 3.90 Å. The pairs that O bridges at over 140° are Cu–O–Cu at 3.90 Å (179°), all opposed.", "This is the lowest state found from 13 collinear starts. The list's distances and energies, per Cu, are from rougher runs with fewer k-points, on the structure relaxed from parallel spins. With the two compared states relaxed and with the full k-points, this state lies 44 meV per Cu below parallel spins. The list leaves out further states, from 0.0 up.", "It isn't a half-metal: the minority spin has a gap of 0.54 eV, but the Fermi level lies 0.07 eV above it."]}}